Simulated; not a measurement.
{"series": "Al0.67Sc0.33N with 4 Ga on cation sites, in a cell of 48 formula units, as a film", "what_changes": "the strain", "about": "These values are gathered from the members' own records, and the series may have further members that aren't given here. A pair of members is compared in the methods that have both. The methods disagree on it if two put it in opposite orders, each by more than any stated margin, and it's otherwise too close to tell if one is within that margin. Signs are counted likewise. A percentage is null where the mean size is within the margin. Agreement between methods doesn't show that they're right.", "quantities": [{"quantity": "the wurtzite phase's gap, in eV", "methods_and_checks": ["DFT, from structures that the learned potential PET-MAD proposed. Each semilocal functional has its own relaxations, and any other method is a single point on those of r²SCAN+rVV10. A film is a bulk cell, strained from its own composition's stress-free wurtzite phase. The gap counts a defect's level. The nearest checks against measurements follow. The HSE06 gap, against AlScN, AlBN, AlYN and ZnMgO films: 12% off on 13 values (mark 10%); the changes are 39% off; 7 of 8 go the right way. This missed our marks."], "members": [{"member": "-3%", "r²SCAN+rVV10": 3.91, "r²SCAN": 3.93, "PBEsol": 3.48, "LDA": 3.46, "HSE06": 4.82}, {"member": "-2%", "r²SCAN+rVV10": 3.93, "r²SCAN": 3.95, "PBEsol": 3.49, "LDA": 3.45, "HSE06": 4.84}, {"member": "-1%", "r²SCAN+rVV10": 3.88, "r²SCAN": 3.91, "PBEsol": 3.42, "LDA": 3.38, "HSE06": 4.8}, {"member": "0%", "r²SCAN+rVV10": 3.71, "r²SCAN": 3.76, "PBEsol": 3.22, "LDA": 3.17, "HSE06": 4.58}, {"member": "1%", "r²SCAN+rVV10": 3.46, "r²SCAN": 3.52, "PBEsol": 2.95, "LDA": 2.88, "HSE06": 4.32}, {"member": "2%", "r²SCAN+rVV10": 3.19, "r²SCAN": 3.26, "PBEsol": 2.67, "LDA": 2.57, "HSE06": 4.05}, {"member": "3%", "r²SCAN+rVV10": 2.91, "r²SCAN": 2.99, "PBEsol": 2.38, "LDA": 2.27, "HSE06": 3.77}], "agreement": {"margin": 0.03, "all methods": {"on_each_member's_sign": {"agree": 7, "disagree": 0}, "on_each_pair's_order": {"agree": 19, "disagree": 0, "too_close_to_tell": 2}}, "r²SCAN against r²SCAN+rVV10": {"on_each_member's_sign": {"agree": 7, "disagree": 0}, "on_each_pair's_order": {"agree": 19, "disagree": 0, "too_close_to_tell": 2}, "mean_difference": 0.0471, "mean_absolute_difference_as_percent_of_the_mean_size": 1.3, "mean_absolute_difference_in_changes_between_members_as_percent_of_their_mean_size": 6.3}, "PBEsol against r²SCAN+rVV10": {"on_each_member's_sign": {"agree": 7, "disagree": 0}, "on_each_pair's_order": {"agree": 19, "disagree": 0, "too_close_to_tell": 2}, "mean_difference": -0.483, "mean_absolute_difference_as_percent_of_the_mean_size": 13.5, "mean_absolute_difference_in_changes_between_members_as_percent_of_their_mean_size": 10.4}, "LDA against r²SCAN+rVV10": {"on_each_member's_sign": {"agree": 7, "disagree": 0}, "on_each_pair's_order": {"agree": 19, "disagree": 0, "too_close_to_tell": 2}, "mean_difference": -0.544, "mean_absolute_difference_as_percent_of_the_mean_size": 15.2, "mean_absolute_difference_in_changes_between_members_as_percent_of_their_mean_size": 18.9}, "HSE06 against r²SCAN+rVV10": {"on_each_member's_sign": {"agree": 7, "disagree": 0}, "on_each_pair's_order": {"agree": 19, "disagree": 0, "too_close_to_tell": 2}, "mean_difference": 0.884, "mean_absolute_difference_as_percent_of_the_mean_size": 24.8, "mean_absolute_difference_in_changes_between_members_as_percent_of_their_mean_size": 6.7}}}, {"quantity": "the barrier to uniform reversal by the layered hexagonal structure, in meV per formula unit", "methods_and_checks": ["DFT, from structures that the learned potential PET-MAD proposed. Each semilocal functional has its own relaxations, and any other method is a single point on those of r²SCAN+rVV10. A film is a bulk cell, strained from its own composition's stress-free wurtzite phase. A barrier is its top over the starting state, so it leaves out the larger climb from any lower structure on the way. Barriers have no measured values. The nearest checks against measurements follow, for r²SCAN+rVV10. The steepest slope of a uniform reversal's energy against its polarisation, in stress-free cells, against alloy films' coercive fields: 4.0 times as large on 9 values (mark 50%). This missed our marks. In clamped AlScN it's 6 times. Films switch by nuclei and moving walls. That slope's relative changes, against those of coercive fields: the changes are 39% off; 12 of 14 go the right way. This met our marks."], "members": [{"member": "-3%", "r²SCAN+rVV10": 479.5, "r²SCAN": 486.0, "PBEsol": 435.2, "LDA": 436.5, "HSE06": 475.9}, {"member": "-2%", "r²SCAN+rVV10": 392.4, "r²SCAN": 401.4, "PBEsol": 349.3, "LDA": 347.0, "HSE06": 390.7}, {"member": "-1%", "r²SCAN+rVV10": 314.2, "r²SCAN": 324.6, "PBEsol": 272.9, "LDA": 268.0, "HSE06": 313.8}, {"member": "0%", "r²SCAN+rVV10": 244.8, "r²SCAN": 256.0, "PBEsol": 205.7, "LDA": 198.8, "HSE06": 245.2}, {"member": "1%", "r²SCAN+rVV10": 183.5, "r²SCAN": 195.0, "PBEsol": 147.0, "LDA": 138.9, "HSE06": 184.5}, {"member": "2%", "r²SCAN+rVV10": 129.5, "r²SCAN": 141.0, "PBEsol": 96.3, "LDA": 87.7, "HSE06": 130.9}, {"member": "3%", "r²SCAN+rVV10": 82.5, "r²SCAN": 93.4, "PBEsol": 53.3, "LDA": 44.7, "HSE06": 84.2}], "agreement": {"margin": 2.0, "all methods": {"on_each_member's_sign": {"agree": 7, "disagree": 0}, "on_each_pair's_order": {"agree": 21, "disagree": 0}}, "r²SCAN against r²SCAN+rVV10": {"on_each_member's_sign": {"agree": 7, "disagree": 0}, "on_each_pair's_order": {"agree": 21, "disagree": 0}, "mean_difference": 10.1, "mean_absolute_difference_as_percent_of_the_mean_size": 3.9, "mean_absolute_difference_in_changes_between_members_as_percent_of_their_mean_size": 1.1}, "PBEsol against r²SCAN+rVV10": {"on_each_member's_sign": {"agree": 7, "disagree": 0}, "on_each_pair's_order": {"agree": 21, "disagree": 0}, "mean_difference": -38.1, "mean_absolute_difference_as_percent_of_the_mean_size": 14.6, "mean_absolute_difference_in_changes_between_members_as_percent_of_their_mean_size": 3.8}, "LDA against r²SCAN+rVV10": {"on_each_member's_sign": {"agree": 7, "disagree": 0}, "on_each_pair's_order": {"agree": 21, "disagree": 0}, "mean_difference": -43.5, "mean_absolute_difference_as_percent_of_the_mean_size": 16.7, "mean_absolute_difference_in_changes_between_members_as_percent_of_their_mean_size": 1.9}, "HSE06 against r²SCAN+rVV10": {"on_each_member's_sign": {"agree": 7, "disagree": 0}, "on_each_pair's_order": {"agree": 21, "disagree": 0}, "mean_difference": -0.171, "mean_absolute_difference_as_percent_of_the_mean_size": 0.6, "mean_absolute_difference_in_changes_between_members_as_percent_of_their_mean_size": 1.3}}}, {"quantity": "the barrier on the lowest free path found, in meV per formula unit", "methods_and_checks": ["DFT, from structures that the learned potential PET-MAD proposed. Each semilocal functional has its own relaxations, and any other method is a single point on those of r²SCAN+rVV10. A film is a bulk cell, strained from its own composition's stress-free wurtzite phase. A barrier is its top over the starting state, so it leaves out the larger climb from any lower structure on the way. On a free path the rows of atoms needn't reverse in step, so its barrier depends on the cell's size. The main method is r²SCAN+rVV10. The other methods have only the saddle that is highest in the main one. Barriers have no measured values. The nearest checks against measurements follow, for r²SCAN+rVV10. The steepest slope of a uniform reversal's energy against its polarisation, in stress-free cells, against alloy films' coercive fields: 4.0 times as large on 9 values (mark 50%). This missed our marks. In clamped AlScN it's 6 times. Films switch by nuclei and moving walls. That slope's relative changes, against those of coercive fields: the changes are 39% off; 12 of 14 go the right way. This met our marks."], "members": [{"member": "-3%", "r²SCAN+rVV10": 71.9, "r²SCAN": 66.0, "PBEsol": 71.2, "LDA": 76.1, "HSE06": 64.0}, {"member": "-2%", "r²SCAN+rVV10": 75.7, "r²SCAN": 71.9, "PBEsol": 73.5, "LDA": 76.0, "HSE06": 70.9}, {"member": "-1%", "r²SCAN+rVV10": 73.3, "r²SCAN": 69.8, "PBEsol": 70.5, "LDA": 73.7, "HSE06": 68.5}, {"member": "0%", "r²SCAN+rVV10": 67.6, "r²SCAN": 64.9, "PBEsol": 65.0, "LDA": 66.5, "HSE06": 63.9}, {"member": "1%", "r²SCAN+rVV10": 59.9, "r²SCAN": 58.3, "PBEsol": 56.3, "LDA": 56.8, "HSE06": 57.0}, {"member": "2%", "r²SCAN+rVV10": 58.3, "r²SCAN": 57.7, "PBEsol": 53.5, "LDA": 53.0, "HSE06": 56.4}, {"member": "3%", "r²SCAN+rVV10": 46.1, "r²SCAN": 46.9, "PBEsol": 39.6, "LDA": 37.3, "HSE06": 45.1}], "agreement": {"margin": 2.0, "all methods": {"on_each_member's_sign": {"agree": 7, "disagree": 0}, "on_each_pair's_order": {"agree": 17, "disagree": 1, "too_close_to_tell": 3}}, "r²SCAN against r²SCAN+rVV10": {"on_each_member's_sign": {"agree": 7, "disagree": 0}, "on_each_pair's_order": {"agree": 18, "disagree": 0, "too_close_to_tell": 3}, "mean_difference": -2.47, "mean_absolute_difference_as_percent_of_the_mean_size": 4.2, "mean_absolute_difference_in_changes_between_members_as_percent_of_their_mean_size": 21.7}, "PBEsol against r²SCAN+rVV10": {"on_each_member's_sign": {"agree": 7, "disagree": 0}, "on_each_pair's_order": {"agree": 19, "disagree": 0, "too_close_to_tell": 2}, "mean_difference": -3.31, "mean_absolute_difference_as_percent_of_the_mean_size": 5.1, "mean_absolute_difference_in_changes_between_members_as_percent_of_their_mean_size": 18.0}, "LDA against r²SCAN+rVV10": {"on_each_member's_sign": {"agree": 7, "disagree": 0}, "on_each_pair's_order": {"agree": 18, "disagree": 0, "too_close_to_tell": 3}, "mean_difference": -1.91, "mean_absolute_difference_as_percent_of_the_mean_size": 5.1, "mean_absolute_difference_in_changes_between_members_as_percent_of_their_mean_size": 41.1}, "HSE06 against r²SCAN+rVV10": {"on_each_member's_sign": {"agree": 7, "disagree": 0}, "on_each_pair's_order": {"agree": 18, "disagree": 0, "too_close_to_tell": 3}, "mean_difference": -3.86, "mean_absolute_difference_as_percent_of_the_mean_size": 6.0, "mean_absolute_difference_in_changes_between_members_as_percent_of_their_mean_size": 21.7}}}, {"quantity": "the polarisation that reverses by the layered hexagonal structure, in μC/cm²", "methods_and_checks": ["DFT, from structures that the learned potential PET-MAD proposed. Each semilocal functional has its own relaxations, and any other method is a single point on those of r²SCAN+rVV10. A film is a bulk cell, strained from its own composition's stress-free wurtzite phase. The nearest checks against measurements follow, for r²SCAN+rVV10. The polarisation, against the remanent one of AlScN, AlBN, AlYN, AlGdN, GaScN and ZnMgO films: 7% off on 15 values (mark 10%); the changes are 37% off; 6 of 6 go the right way. This met our marks."], "members": [{"member": "-3%", "r²SCAN+rVV10": 129.6, "r²SCAN": 129.6, "PBEsol": 129.0, "LDA": 130.5}, {"member": "-2%", "r²SCAN+rVV10": 123.9, "r²SCAN": 124.1, "PBEsol": 123.1, "LDA": 124.4}, {"member": "-1%", "r²SCAN+rVV10": 117.9, "r²SCAN": 118.3, "PBEsol": 116.9, "LDA": 117.7}, {"member": "0%", "r²SCAN+rVV10": 111.5, "r²SCAN": 112.2, "PBEsol": 110.0, "LDA": 110.4}, {"member": "1%", "r²SCAN+rVV10": 104.4, "r²SCAN": 105.5, "PBEsol": 102.4, "LDA": 102.1}, {"member": "2%", "r²SCAN+rVV10": 96.7, "r²SCAN": 98.3, "PBEsol": 93.7, "LDA": 92.7}, {"member": "3%", "r²SCAN+rVV10": 88.0, "r²SCAN": 90.1, "PBEsol": 83.4, "LDA": 81.5}], "agreement": {"margin": 0.3, "all methods": {"on_each_member's_sign": {"agree": 7, "disagree": 0}, "on_each_pair's_order": {"agree": 21, "disagree": 0}}, "r²SCAN against r²SCAN+rVV10": {"on_each_member's_sign": {"agree": 7, "disagree": 0}, "on_each_pair's_order": {"agree": 21, "disagree": 0}, "mean_difference": 0.871, "mean_absolute_difference_as_percent_of_the_mean_size": 0.8, "mean_absolute_difference_in_changes_between_members_as_percent_of_their_mean_size": 5.1}, "PBEsol against r²SCAN+rVV10": {"on_each_member's_sign": {"agree": 7, "disagree": 0}, "on_each_pair's_order": {"agree": 21, "disagree": 0}, "mean_difference": -1.93, "mean_absolute_difference_as_percent_of_the_mean_size": 1.7, "mean_absolute_difference_in_changes_between_members_as_percent_of_their_mean_size": 9.0}, "LDA against r²SCAN+rVV10": {"on_each_member's_sign": {"agree": 7, "disagree": 0}, "on_each_pair's_order": {"agree": 21, "disagree": 0}, "mean_difference": -1.81, "mean_absolute_difference_as_percent_of_the_mean_size": 2.0, "mean_absolute_difference_in_changes_between_members_as_percent_of_their_mean_size": 17.3}}}]}